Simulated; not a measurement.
{"formula": "Zn", "space_group": "P6_3/mmc", "property": "relaxed structure and ground state", "method": {"name": "MS2", "program": "VASP 6.6.1", "in_general": "The crystal is relaxed with density functional theory in VASP, a plane-wave PAW code, using MS2, a meta-GGA functional, with spin. DFT starts from a learned potential's guess (PET-MAD or PET-OMat) where that lies near the starting structure, and from the starting structure too where the guess goes far. A few collinear magnetic orders are tried wherever a moment survives, and the relaxation keeps the starting symmetry unless such an order lowers it. All this is at 0 K, for perfectly ordered crystals, without zero-point energy, spin–orbit coupling, a Hubbard U or long-range dispersion forces. VASP gives the energies, forces and stresses, and our own optimiser moves the atoms and the cell, with the stress corrected for the finite cutoff. In our tests, runs on one structure settled in states up to 0.17 eV per atom apart, and volumes were up to 8% too small."}, "caution": "Some of these results are doubtful; see the notes after them.", "values": {"volume_Å3_per_atom": 14.02, "density_g_per_cm3": 7.74, "formation_energy_eV_per_atom": 0.0, "band_gap_eV": 0.0, "magnetic_order": "none"}, "structure": {"cell": {"a": 2.582, "c": 4.857}, "sites": [["Zn", "2c", "1/3", "2/3", 0.25]], "relaxed_in": "MS2", "starting_structure": "a measured one from the Crystallography Open Database", "before_relaxation": {"space_group": "P6_3/mmc", "cell": {"a": 2.665, "c": 4.947}, "sites": [["Zn", "2c", "1/3", "2/3", 0.25]]}}, "measured": ["Measured at an unlisted temperature: a = 2.665 Å and c = 4.947 Å (Wyckoff, Crystal Structures, volume 1, 1963; COD 9008522). The relaxed volume is 7.8% smaller."], "notes_on_the_results": {"notes": ["Relaxed Zn: space group P6_3/mmc, 2 atoms in the primitive cell, 14.02 Å³ per atom, 7.74 g/cm³", "Neighbours: Zn has 12 Zn (6 at 2.58 and 6 at 2.85 Å) [anticuboctahedron].", "DFT ends in this structure from a learned potential's guess. From the starting structure it ends in a similar one, which isn't clearly lower.", "Formation energy: 0.000 eV per atom, from hcp Zn (space group P6_3/mmc).", "Magnetism: no moments. No lower state came from starting with parallel spins.", "Band gap (MS2): none, so it is a metal. The density of states at the Fermi level, averaged over about 0.1 eV, is 0.20 per eV per atom."]}, "run_times": {"this_calculation": ["VASP, MS2 single point, 6 runs (2 atoms, light settings): from 20 s (1,800 k-points) to 66 s (1,800 k-points, spin-polarised) on 4 vCPUs (AMD EPYC), summing to 3.5 min.", "The learned potential PET-OMat, finite-difference Hessian to precondition DFT's relaxation, 8 runs (2 atoms): 7 to 11 s each on 4 vCPUs, summing to 69 s.", "VASP, MS2 relaxation, 6 runs (2 atoms): from 96 s (847 k-points, 3 steps) to 7.7 min (2,048 k-points, 9 steps) on 4 vCPUs (AMD EPYC), summing to 26 min.", "VASP, MS2 relaxation, 2 runs (2 atoms): 3.1 min (4,400 k-points, 7 steps) and 3.3 min (4,851 k-points, 5 steps) on 16 vCPUs.", "VASP, MS2 single point with band energies (2 atoms, 1,800 k-points, bands at 282 k-points): 99 s on 4 vCPUs (AMD EPYC).", "Together these used 3.8 vCPU-hours."]}}